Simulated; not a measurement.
{"title": "Diffusion of Au through TaB₂, by Ta vacancies", "series": ["Au in conducting borides, oxides and phosphides, on a metal's site", "Guests in TaB₂, on the Ta site"], "method": "Plane-wave PAW DFT in our DFT code, in a neutral periodic cell of the ideal crystal, of fixed size, at 0 K, with no zero-point energy or spin–orbit coupling. The learned potential PET-OMat-S 1.0 proposed starting structures, and gives none of the values. r²SCAN relaxed them with quicker settings: a 2×2×2 k-mesh, a smearing of 0.2 eV, coarser grids, larger cores for a host's late metals, and plane waves that fade out around 390 eV. r²SCAN's energies are single points at those structures, on a 6×6×5 mesh (interpolated from a coarser one) with that cutoff at 450 eV and a search for lower electronic and magnetic states, and are extrapolated from a smearing of 0.1 eV to none. PBEsol, RPBE and optB86b-vdW gave single points on the coarse mesh, with spin only where r²SCAN has moments and with those structures stretched to each one's own lattice, and take r²SCAN's correction for the mesh. Tantalum has 13 valence electrons.", "search": "The potential found 8 forms and tried 60 paths between them. r²SCAN then made 11 relaxations, screened the saddles that could matter by single points, and made 11 climbing-image elastic bands, from bent starts. No saddle's vibrations were calculated. The search allows one vacancy, within 5.6 Å of the guest, and at most one host atom on a wrong site, so it leaves out clusters of vacancies. This is diffusion through the perfect lattice, while in a real film grain boundaries are often much faster.", "definitions": "The migration barrier is the highest saddle of the lowest path found on which the guest can travel without end, over the defect's lowest form. The pair has to travel as a whole, so the vacancy must also get round the guest, or leave it and come back. A binding energy is positive where the two attract. The activation energies are the highest saddle over the lone guest on its site, with and without the cost of making the vacancy, and hold at low temperature while few guests are paired. But where a vacancy costs less than the binding energy, most guests on these sites are paired in equilibrium, so the one with equilibrium vacancies counts from the pair, and equals the migration barrier. Clusters aren't allowed for. A guest that prefers another sort of site has to pay that difference too. A removed host atom joins its own pure element (body-centred cubic Ta; α-rhombohedral B), so energies for different sites aren't for one equilibrium. A relaxation volume is by how much the defect would swell the crystal at a fixed shape (which the bulk modulus also assumes), and directions are on the conventional cell's three axes.", "known_errors": "Against measurements, the main method's activation energies with equilibrium vacancies, taken at a pure element's chemical potential or midway between the two and not at these records' narrower limits, were 51% off on average (2.25 eV, and at worst 101% too high, for Mo in MoSi₂) for 10 cases in TiC, ZrC, NbC, NiAl, MoSi₂, TiSi₂, CoSi₂ and TiN, and 9 were too high. That misses our mark for the values. The other functionals erred alike. The cell's size and the search's limits explain a part. The rest, which wasn't tested, is probably that real samples are off stoichiometry, and diffuse by clusters of defects or along boundaries. So diffusion in a real film may be many decades faster. The barrier wasn't checked apart from the other terms. In tests, a final mesh 1.6 times as dense moved 9 barriers by 0.01 eV on average (0.4% of their size, and 0.03 eV at most), and 21 vacancies' formation energies by 0.03 eV on average (1.4% of their size, and 0.13 eV at most). Cells of twice the size moved 14 barriers by 0.09 eV on average (3.0% of their size, and 0.39 eV at most), and 12 vacancies' formation energies by 0.07 eV on average (2.3% of their size, and 0.29 eV at most). VASP in our DFT code's place moved 7 barriers by 0.01 eV on average (0.3% of their size, and 0.02 eV at most), and 4 vacancies' formation energies by 0.01 eV on average (0.3% of their size, and 0.02 eV at most). The search can miss a lower path or form. Of 53 routes that a test searched again, twice as hard and with other potentials, 4 ended with a saddle or a resting form over 0.1 eV lower, and 2 with one that much higher, by up to 23% of the barrier. Binding energies are less sure in proportion. The denser mesh moved 7 of them by 0.03 eV on average (9% of their size, and 0.06 eV at most), and the larger cells moved 10 by 0.04 eV (10%, and 0.14 eV at most).", "host": {"name": "TaB₂", "structure": "AlB₂ type", "space_group": "P6/mmm (191)", "r²SCAN lattice constants, Å": [3.09, 3.09, 3.304], "r²SCAN bulk modulus, GPa": 315, "supercell": "192 sites, at least 12.36 Å from their images", "formation energy, eV per atom": {"r²SCAN": -0.68, "PBEsol": -0.71, "RPBE": -0.63, "optB86b-vdW": -0.66}, "r²SCAN mean Bader charges, e": {"Ta": 1.52, "B": -0.76}}, "values": {"migration barrier, eV": {"r²SCAN": 5.69, "PBEsol": 5.94, "RPBE": 5.5, "optB86b-vdW": 5.61}, "vacancy's formation energy, eV": {"against pure Ta": {"r²SCAN": 0.17, "PBEsol": 0.76, "RPBE": 0.18, "optB86b-vdW": 0.42}}, "binding energy of the lowest pair, eV": {"r²SCAN": 1.18, "PBEsol": 0.97, "RPBE": 1.05, "optB86b-vdW": 1.04}, "activation energy at a fixed concentration of vacancies, eV": {"r²SCAN": 4.51, "PBEsol": 4.97, "RPBE": 4.44, "optB86b-vdW": 4.57}, "r²SCAN binding energy of a pair 5.35 Å apart, partly with the quicker settings, eV": 0.0, "the path's highest hop that moves the guest": {"in which": "an atom of Ta moves 2.98 Å and the guest moves 1.15 Å", "its top over the lowest pair, eV": {"r²SCAN": 5.69, "PBEsol": 5.94, "RPBE": 5.5, "optB86b-vdW": 5.61}}, "directions": "That barrier is for travel within the (0 0 1) plane or any equivalent. A vacancy that goes further than 5.6 Å from the guest wasn't tried, and might open more directions at that barrier.", "migration barrier in all three dimensions (an upper bound), eV": {"r²SCAN": 7.95, "PBEsol": 8.24, "RPBE": 7.52, "optB86b-vdW": 7.84}, "agreement": "r²SCAN, PBEsol, RPBE and optB86b-vdW put the migration barrier from 5.50 to 5.94 eV, a spread of 8% of r²SCAN's value."}, "rates": {"about": "Each is log₁₀ of a rate in s⁻¹, as ν exp(−E/kT) with that functional's energy. ν is 3.8 THz, the frequency in a sine-shaped well of the limiting hop's r²SCAN height, length and mass. That leaves out the entropy and the number of equivalent hops, which can add two or more decades, and an error of 0.1 eV is 0.75 decades at 400 °C.", "one pair's passages over the highest saddle": {"100 °C": {"r²SCAN": -64.3, "PBEsol": -67.6, "RPBE": -61.7, "optB86b-vdW": -63.2}, "400 °C": {"r²SCAN": -30.1, "PBEsol": -31.9, "RPBE": -28.6, "optB86b-vdW": -29.4}, "800 °C": {"r²SCAN": -14.2, "PBEsol": -15.3, "RPBE": -13.2, "optB86b-vdW": -13.8}}}, "the lowest form, in r²SCAN": {"form": "The guest lies off the sites, 1.38 Å from the nearest. Empty sites: Ta (1.4 Å from the guest), Ta (1.7 Å from the guest).", "guest's nearest atoms' distances, Å": {"B": [2.07, 2.07, 2.08, 2.08]}, "guest's Bader charge, e": -0.4, "guest's Bader volume, Å³": 17.5, "guest's moment, μB": 0.0, "relaxation volume, Å³": 3.3, "atoms around the guest (x y z from it, Å)": "B 0.90 0.32 -1.84; B 0.90 0.32 1.84; B -0.73 -0.63 1.84; B -0.73 -0.63 -1.84; Ta 2.45 1.22 0.00; Ta -2.28 -1.51 0.00; B 0.85 2.09 -1.68; B 0.85 2.09 1.68; B -2.24 0.31 1.68; B -2.24 0.31 -1.68; B 2.40 -0.60 -1.67; B 2.40 -0.60 1.67; B -0.69 -2.38 1.67; B -0.69 -2.38 -1.67; B -0.69 2.94 1.62; B -0.69 2.94 -1.62; B -2.21 2.06 1.63; B -2.21 2.06 -1.63"}, "the highest saddle, in r²SCAN": {"on a hop in which": "an atom of Ta moves 2.98 Å and the guest moves 1.15 Å", "guest's nearest atoms' distances, Å": {"B": [2.09, 2.09, 2.09, 2.09]}, "guest's Bader charge, e": -0.53, "guest's Bader volume, Å³": 17.1, "guest's moment, μB": 0.04, "relaxation volume, Å³": 11.5, "atoms around the guest (x y z from it, Å)": "B 0.75 0.60 1.86; B 0.75 0.60 -1.86; B -0.87 -0.34 -1.87; B -0.87 -0.34 1.87; Ta -2.31 1.47 0.00; Ta 2.31 1.48 0.00; Ta -2.43 -1.31 0.00; B 2.26 -0.34 1.68; B 2.26 -0.34 -1.68; B -0.83 -2.12 1.70; B -0.83 -2.12 -1.70; B 0.71 2.35 1.69; B 0.71 2.35 -1.70; B -2.41 0.51 -1.94; B -2.41 0.51 1.94; B 2.22 -2.09 1.63; B 2.22 -2.09 -1.63; B 0.70 -2.97 1.63; B 0.70 -2.97 -1.63"}, "path": {"about": "Energies here are r²SCAN's with the quicker settings, over form A, which is the lowest with the final ones. These hops can be repeated without end, and each round advances the guest by 1.55 Å along [1 1 0] on average.", "forms": {"A": {"energy, eV": 0.0, "form": "The guest lies off the sites, 1.38 Å from the nearest. Empty sites: Ta (1.4 Å from the guest), Ta (1.7 Å from the guest)."}, "B": {"energy, eV": 1.18, "form": "The guest is on a site of Ta, 0.56 Å from its centre. Empty site: Ta (4.9 Å from the guest)."}, "C": {"energy, eV": 1.19, "form": "The guest is on a site of Ta, 0.57 Å from its centre. Empty site: Ta (5.4 Å from the guest)."}}, "hops": [{"from": "A", "to": "B", "in which": "an atom of Ta moves 2.98 Å and the guest moves 1.15 Å", "top, eV": 5.55}, {"from": "B", "to": "C", "in which": "the guest moves 0.95 Å", "top, eV": 1.19}, {"from": "C", "to": "B", "in which": "the guest moves 0.59 Å", "top, eV": 1.19}, {"from": "B", "to": "A", "in which": "an atom of Ta moves 2.98 Å and the guest moves 1.15 Å", "top, eV": 5.55}]}, "notes_on_the_results": {"doubts": ["In r²SCAN this ideal crystal would gain by forming vacancies at any chemical potentials, so a real one probably differs from it, and nothing is given for an equilibrium."]}, "run_times": ["r²SCAN relaxation of the perfect supercell, in our DFT code (192 atoms): 106 s on 16 vCPUs (AMD EPYC).", "r²SCAN single points at the full cutoff, on the fine mesh with a search for lower electronic states, and on the coarse mesh, in our DFT code, 2 runs (191 to 192 atoms): 583 to 619 s each on 16 vCPUs (AMD EPYC).", "single points in PBEsol, RPBE, optB86b-vdW, in our DFT code, 2 runs (191 to 192 atoms): 155 to 169 s each on 8 vCPUs (AMD EPYC).", "relaxations of a reference crystal or molecule in each functional, in our DFT code, 8 runs (1 to 36 atoms): 5 to 37 s each on 8 vCPUs (AMD EPYC, Intel Xeon).", "a search for forms and paths with the learned potential PET-OMat-S 1.0, which only proposes structures (191 atoms): 1,506 s on 8 vCPUs (AMD EPYC).", "a stretch of the search for the lowest path, which is many r²SCAN relaxations and elastic bands, in our DFT code (191 atoms): 419 s on one H100.", "r²SCAN single points at the full cutoff, on the fine mesh with a search for lower electronic states, and on the coarse mesh, in our DFT code, 4 runs (191 to 192 atoms): 40 to 55 s each on one H100.", "single points in PBEsol, RPBE, optB86b-vdW, in our DFT code, 2 runs (191 to 192 atoms): 17 to 47 s each on one H100.", "a search for single sites' forms with the learned potential PET-OMat-S 1.0, which only proposes structures, 2 runs (191 to 192 atoms): 88 to 785 s each on 4 vCPUs (AMD EPYC, Intel Xeon).", "r²SCAN relaxations of one site, in our DFT code, 2 runs (191 to 192 atoms): 107 to 249 s each on 8 vCPUs (AMD EPYC, AMD EPYC 9755)."]}